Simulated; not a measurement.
{"material": "amorphous As₄₄Sb₁₇Si₉Se₃₀", "nominal_atomic_percent": {"As": 44.0, "Sb": 17.0, "Se": 30.0, "Si": 9.0}, "how_its_cells_were_made": "A learned potential (a NEP) cooled 6 melts of about 100 atoms (starting temperature 1200 K) at 0.7 K/ps, under 0.3 GPa, and another, PET-MAD, annealed them. VASP, in r²SCAN+rVV10 without spin, then relaxed each glass's atoms and volume at 0 K. The melts were cooled under a load, which was chosen to bring six trial glasses near their measured densities. So fast a quench leaves more disorder than a real glass has, and the composition may really crystallise or unmix.", "cells": 6, "density": {"method": "The volume that VASP's r²SCAN+rVV10 gave after the learned potential's quench.", "known_error": "It was about 4% under the measured density in 32 chalcogenide glasses and films.", "g_per_cm3": 4.74}, "thermal_conductivity": {"method": "Calculated by the harmonic theory of Allen and Feldman, in r²SCAN+rVV10 without spin, by our plane-wave PAW DFT code. That relaxed each cell's atoms again at its volume, to 0.003 eV/Å, and found its force constants by perturbation theory, at 300 eV and Γ. They were interpolated to 4×4×4 wavevectors, with the long-ranged forces of the Born charges. Those forces are left out in cell 5, where the filled and empty levels at that k-point, which may be a defect's, lie within 0.5 eV, and the levels there are smeared by 0.05 eV. A mode's diffusivity sums its couplings to the others by the heat flux, and we gave that sum's delta function a Gaussian's standard deviation of 0.42 to 0.46 meV, which is four spacings of the lower half of the modes. The modes have Bose–Einstein statistics, and the structure is frozen at every temperature. Anharmonicity, the long free paths of sound waves, any electrons' heat and a film's interfaces are left out.", "known_error": "It usually reads low, and it failed its check on changes. For about 35 chalcogenide glasses and films at room temperature, it gave a median of about 0.75 of the measured value, and 0.6 to 1.15 for eight in ten. Most bulk selenides read about 0.7, as did Ge₂Sb₂Te₅, the best-measured film, while one laboratory's films and two Te-rich glasses mostly read high. It followed the changes among bulk Ge–Ga–Se glasses, but among like tellurides it did worse than assuming none. Other temperatures are unchecked, and many such glasses soften or crystallise below 600 K.", "numerical_tests": "In tests on about ten chalcogenide cells, another k-point moved the value at 300 K by up to 4%, and the recommended 500 eV by about 1% at most. Leaving out the Born charges' forces lowered it by 2 to 6%. VASP's force constants, with our own sum, gave 7% more in one cell. Twice the atoms moved GeSe₂'s by −1 ± 3%.", "at_300_k_w_per_m_k": 0.148, "its_standard_error_over_the_cells": 0.005, "by_cell_at_300_k_w_per_m_k": {"1": 0.137, "2": 0.17, "3": 0.14, "4": 0.147, "5": 0.156, "6": 0.139}, "thermal_diffusivity_at_300_k_mm2_per_s": 0.107, "by_temperature_w_per_m_k": {"100 K": 0.135, "150 K": 0.143, "200 K": 0.146, "250 K": 0.147, "300 K": 0.148, "400 K": 0.149, "500 K": 0.15, "600 K": 0.15}}, "minimum_thermal_conductivity": {"method": "Cahill and Pohl's formula, for comparison, with the speeds of sound from Voigt's averages of VASP's r²SCAN+rVV10 elastic constants. For those a learned potential proposed how the ions follow a strain.", "known_error": "It reads high. For about 35 chalcogenides, the value at 300 K was a median 1.3 times the measured one, and 1.1 to 2.1 for eight in ten. Such cells' Young's moduli average about 14% under the measured ones, so the speeds are probably a little low.", "longitudinal_and_transverse_speeds_km_per_s": [2.64, 1.43], "at_300_k_w_per_m_k": 0.33, "at_high_temperature_w_per_m_k": 0.33}, "thermodynamics": {"method": "Our harmonic sums over the same r²SCAN+rVV10 modes of our DFT code, at constant volume.", "known_error": "They weren't checked against measurements. They leave out anharmonicity, expansion, the glass transition and the configurational entropy.", "heat_capacity_j_per_g_k": {"100 K": 0.21, "150 K": 0.252, "200 K": 0.274, "250 K": 0.286, "300 K": 0.293, "400 K": 0.301, "500 K": 0.305, "600 K": 0.307}, "vibrational_entropy_at_300_k_j_per_k_and_mole_of_atoms": 39.3, "zero_point_energy_mev_per_atom": 29.0}, "vibrations": {"method": "Our sums over the same harmonic r²SCAN+rVV10 modes and Allen–Feldman diffusivities of our DFT code, with the cells pooled. A participation ratio is 1 where all atoms share a mode's energy equally.", "known_error": "They weren't checked against measurements. In four cells of various glasses, VASP's wavenumbers agreed within about 5 cm⁻¹ (root mean square). So small a cell describes the lowest band poorly, and overstates a localised mode's participation ratio.", "columns": ["per cent of the modes", "their mean diffusivity in mm²/s", "per cent of the conductivity at 300 K", "their mean participation ratio at Γ", "per cent of the infrared intensity at Γ, by the Born charges of cells 1, 2, 3, 4 and 6"], "by_wavenumber_per_cm": {"0 to 50": [13.9, 0.321, 44.2, 0.42, 2.3], "50 to 100": [24.3, 0.159, 38.1, 0.42, 8.2], "100 to 150": [15.6, 0.063, 9.6, 0.29, 7.9], "150 to 200": [13.6, 0.027, 3.4, 0.14, 18.3], "200 to 250": [20.8, 0.021, 4.0, 0.15, 13.6], "250 to 300": [2.9, 0.005, 0.1, 0.05, 1.6], "300 to 350": [0.6, 0.003, 0.0, 0.03, 2.4], "350 to 400": [4.1, 0.007, 0.2, 0.03, 19.8], "400 to 450": [3.3, 0.009, 0.2, 0.03, 21.5], "450 to 500": [0.9, 0.006, 0.0, 0.03, 4.5], "500 to 550": [0.1, 0.0, 0.0, 0.02, 0.0]}}, "dielectric_response": {"method": "Perturbation theory in r²SCAN+rVV10 by our DFT code, on one shifted k-point, with the ions' part from the harmonic modes at Γ. One soft mode can dominate that part in a cell, so these are medians over cells 1, 2, 3, 4 and 6.", "known_error": "These weren't checked against measurements, and defect levels in a quenched cell's gap can inflate them. In 99 chalcogenide cells the electronic constant was a median 6% above that of a method in VASP, and the static one 9%. In cells 1, 2, 3 and 4, the program warned that the k-points may be too few for this response.", "electronic_dielectric_constant": 12.4, "static_dielectric_constant": 17.2, "mean_born_charges_e": {"As": -0.01, "Sb": 1.91, "Se": -1.72, "Si": 2.27}}, "run_times": ["r²SCAN+rVV10 relaxation, perturbation theory with a field and Allen–Feldman sums in our DFT code, 5 runs (98 to 102 atoms): 888 to 1,121 s each on 16 vCPUs (AMD EPYC).", "r²SCAN+rVV10 relaxation, perturbation theory and Allen–Feldman sums in our DFT code (98 atoms): 724 s on 16 vCPUs (AMD EPYC)."]}